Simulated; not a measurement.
{"material": "amorphous In₂O₃ on InP", "family": "amorphous insulators on silicon, germanium and other cubic channels", "design": {"channel": "InP", "host": "In", "guest": null, "share": 0.1, "nitrogen": 0}, "what": "band alignment of amorphous In₂O₃ and InP(001), as the mean of 10 stacks", "method": "A stack is periodic, with two abrupt interfaces on InP(001), and has no native oxide, interlayer, hydrogen or fixed charge. Both of the channel's faces end in In. The insulator has just enough extra anions to take the electrons of the faces' cut bonds. The insulator was melted and quenched between the faces by the learned potential PET-MAD, with every mass set to 25 u, under restraints that keep the channel whole, its back bonds free of anions, the anions apart and the film unpolarised. Then r²SCAN relaxed it for up to about eight steps at one k-point, with the channel's inner planes held, and lined up the two sides by the potentials at their atoms. The insulator's edges are medians over 6 cells of the glass alone, which PET-MAD quenched and r²SCAN relaxed. They are from PBE0 with 1/ε∞ of exact exchange, in one snapshot of PET-MAD's zero-point and 300 K vibrations. The channel's edges are HSE06's at r²SCAN's lattice, with the valence edge raised as spin–orbit coupling raises r²SCAN's. The code is our DFT code, but for the channel's lattice and spin–orbit shift and the glass's ε∞, which are VASP's. The optical permittivity is from r²SCAN in VASP.", "check_against_measurements": {"summary": "This method failed its check, against internal photoemission from one group on 12 channels and photoemission from seven groups on silicon. Between channels, a change in the insulator's conduction edge over the channel's valence edge was 0.68 eV off (root mean square), where 0.5 was allowed and predicting no change gives 0.70. A change of insulator was 0.69 eV off for electrons, against 0.64, and 0.87 for holes, against 0.92. Without silica, both were about twice as far off as predicting no change. Against internal photoemission, the conduction edges of insulators other than silica lay 0.5 eV too low on silicon, on average, and 0.5 eV too high on germanium. Barriers for holes were 0.7 eV too high on average, and Al₂O₃'s and HfO₂'s on silicon 0.9 to 2.3 eV too high. Nine of the alloy channels weren't compared, SiGe among them. The channel's gap, which the barrier for electrons subtracts, is unchecked, as are the density, the permittivity and the bonds.", "properties": {}}, "caveats": ["The potential feels no long-range field, and it sets where the ions near the interface end up, and so the interface's dipole. Melting eight pairs again in r²SCAN moved their mean barriers by up to 0.7 eV, and the standard errors leave that out.", "A stack has a gap if r²SCAN gives it over 0.3 eV at its one k-point. The others are averaged in, and the mean is unsound if they are the majority.", "By our own rule, a cell is partly crystallised if its cations' strongest Bragg peak is over half a perfect crystal's. Glassy ones have 0.15 to 0.4 of it, and some lie between.", "The hybrid's gaps of these glasses can miss those of real films by about 2 eV either way. Silica's is 9.9 eV against a measured 8.9 (Afanas'ev and Stesmans, 2000)."], "percent_of_stacks_with_a_gap": 40.0, "channel_gap_ev": 1.329, "values": {"electron_barrier_ev": null, "hole_barrier_ev": null, "insulator_gap_ev": 2.353, "density_g_cm3": 6.756, "optical_permittivity": 4.664}, "standard_errors_of_sampling": {"electron_barrier_ev": 0.063, "hole_barrier_ev": 0.061, "insulator_gap_ev": 0.05, "density_g_cm3": 0.048, "optical_permittivity": 0.049}, "standard_deviation_between_stacks_ev": 0.173, "with_the_glass_edges_from": {"r2scan": {"electron_barrier_ev": null, "hole_barrier_ev": null}, "hse06": {"electron_barrier_ev": null, "hole_barrier_ev": null}, "dielectric_dependent_pbe0_at_rest": {"electron_barrier_ev": null, "hole_barrier_ev": null}}, "partly_crystallised_but_counted_with_the_rest": {"stacks": "0 of 10", "cells_of_the_glass": "0 of 6"}, "definitions": "The barrier for holes is the channel's valence edge less the insulator's, and that for electrons is the insulator's conduction edge less the channel's. By our own rule, the glass's valence edge passes over one filled level for every 20 anions, which in oxides usually puts it 0.2 to 0.7 eV under the highest, and with nitrogen can put it further. Its conduction edge passes over up to as many empty levels that are spread over fewer than ten atoms.", "notes_on_the_results": {"why_null": "Most of this design's stacks have no gap, so charge can cross their interfaces and pin the line-up. The mean barriers are left null, as are those of each stack with no gap."}, "run_times": ["r²SCAN and HSE06 on the channel's crystal in our DFT code (8 atoms): 28 s on 16 vCPUs (AMD EPYC).", "melt, quench and vibrations of the glass with PET-MAD, 6 runs (115 atoms): 1,498 to 3,510 s each on 4 vCPUs (AMD EPYC, Intel Xeon).", "r²SCAN relaxation of the glass in our DFT code, 6 runs (115 atoms): 99 to 531 s each on 16 vCPUs (AMD EPYC, Intel Xeon).", "levels of the glass in our DFT code, once with HSE06 and twice with dielectric-dependent PBE0, 6 runs (115 atoms): 359 to 813 s each on 16 vCPUs (AMD EPYC, Intel Xeon).", "melt and quench of the insulator on the channel with PET-MAD, 10 runs (260 atoms): 1,040 to 4,468 s each on 16 vCPUs (AMD EPYC, Intel Xeon).", "r²SCAN relaxation of the stack in our DFT code, 10 runs (260 atoms): 276 to 1,397 s each on 16 vCPUs (AMD EPYC, Intel Xeon)."]}